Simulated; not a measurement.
{"formula": "Co3Pt", "space_group": "C2/m", "property": "relaxed structure and formation energy", "method": {"name": "r²SCAN", "program": "dft", "known_error": "On magnetic metals in our tests, it missed measured formation enthalpies by 0.08 eV per atom and volumes by 2% on average. Its competing phases and elements may have used any of our builds. Put on one zero, their energies agreed within 0.13 meV per atom in nine of ten, but about one magnetic run in fifty ended in another state."}, "notes": ["A learned potential took the relaxation's first steps, and DFT finished it. No distortion of lower symmetry was looked for, except any that an order of spins or orbitals brings, so the crystal may be unstable against one.", "The values with spin–orbit coupling rest on a further run, with no atom moved and the spins started along c. All the others leave it out.", "The hull is built from a list of measured and predicted phases of these elements, in the same method. Most of those were relaxed by a learned potential and then loosely by DFT, which in a few left the potential's cell as it was.", "In our tests the cohesive energies of 22 transition metals missed by 0.4 eV per atom on average, and a compound carries its elements' errors in proportion.", "The states at the Fermi level are averaged over about 0.1 eV.", "A label such as Co1 counts that element's sites, in the structure's order.", "The formation energy is relative to ferromagnetic fcc Co (lower in r²SCAN than its usual form) and fcc Pt.", "r²SCAN puts the magnetic metals Cr, Fe and Co too low in energy beside many of their compounds, so one that has been made can seem unstable, most of all where that element is among its competing phases. In our tests, the formation energies of CoSb, Co₂P, Zr₂Co, HfCo₂, FeGe, FeSi and Cr₃Si lay about 0.1 to 0.2 eV per atom above measured ones, but those of Pt's alloys with Cr or Fe (CrPt₃, FePt, FePt₃ and Fe₃Pt) lay about as far below.", "r²SCAN can give a metal moments that are too large, or that the real one lacks, and can choose the wrong order."], "caution": "Some of these results are doubtful; see the notes after them.", "values": {"formation_energy_eV_per_atom": -0.03, "energy_above_hull_meV_per_atom": 87, "cohesive_energy_eV_per_atom": 4.99, "band_gap_eV": 0.0, "states_at_fermi_level_per_eV_per_atom": 0.73, "unenhanced_sommerfeld_coefficient_mJ_per_K2_per_mol_of_atoms": 1.73, "density_g_per_cm3": 12.72, "volume_Å3_per_atom": 12.14, "magnetic_order": "ferromagnetic", "kind_of_order_is_decided_in_this_method": true, "net_moment_μB_per_formula_unit": 6.1, "formation_energy_with_spin_orbit_eV_per_atom": -0.027, "band_gap_with_spin_orbit_eV": 0.0, "states_at_fermi_level_with_spin_orbit_per_eV_per_atom": 0.74, "dimensions_of_bonding": 3, "is_polar": false, "nearest_neighbours_Å": {"Co–Co": 2.42, "Co–Pt": 2.58}, "neighbours": {"Co1": "8 Co (4 at 2.48, 2 at 2.58 and 2 at 2.64 Å) and 4 Pt at 2.58 Å [cuboctahedron]", "Co2": "9 Co at 2.42 to 2.75 Å and 3 Pt (2 at 2.61 and 1 at 2.62 Å) [cuboctahedron]", "Pt": "10 Co (4 at 2.58, 4 at 2.61 and 2 at 2.62 Å) and 2 Pt at 2.64 Å [cuboctahedron]"}, "lowest_mixture_of_other_formulas": [{"formula": "CoPt", "space_group": "P4/mmm", "share_of_atoms": 0.5, "formation_energy_eV_per_atom": -0.136, "structure_is_from": "the Materials Project"}, {"formula": "Co", "share_of_atoms": 0.5}], "energy_above_that_mixture_meV_per_atom": 38}, "structure": {"cell": {"a": 8.483, "b": 2.639, "c": 4.44, "beta": 102.33}, "sites": [["Co", "2a", 0, 0, 0], ["Co", "4i", 0.2555, 0, 0.7737], ["Pt", "2d", 0, 0.5, 0.5]], "relaxed_in": "r²SCAN", "before_relaxation": {"source": "a calculated one from the Alexandria database", "space_group": "C2/m", "cell": {"a": 8.528, "b": 2.642, "c": 4.463, "beta": 101.4}, "sites": [["Co", "2a", 0, 0, 0], ["Co", "4i", 0.2546, 0, 0.7709], ["Pt", "2d", 0, 0.5, 0.5]]}}, "notes_on_the_results": {"notes": ["The crystal lies 87 meV per atom above another structure of this formula, one from the Materials Project in space group P6_3/mmc. That structure has a formation energy of −0.117 eV per atom and 12.0 Å³ per atom, and is listed with 8 atoms in its primitive cell. On its own mesh of k-points, that structure's gap is zero in r²SCAN."]}, "run_times": {"relaxation_and_ground_state": ["The learned potential PET-OMat, first guess at the structure, which DFT may not use (4 atoms): 5 s on 4 vCPUs (AMD EPYC).", "r²SCAN single point, 7 runs (4 atoms): from 12 s (192 k-points, spin-polarised) to 56 s (972 k-points, spin-polarised, light settings) on 4 vCPUs (Intel Xeon), summing to 2.8 min.", "r²SCAN single point, 12 runs (8 atoms, spin-polarised): from 10 s (486 k-points, light settings) to 27 s (960 k-points) on 16 vCPUs, summing to 3.7 min.", "r²SCAN relaxation, 4 runs (spin-polarised): from 19 s (4 atoms, 784 k-points, 7 steps) to 68 s (4 atoms, 4,500 k-points, 6 steps) on 16 vCPUs (Intel Xeon), summing to 2.3 min.", "r²SCAN single point with band energies, 2 runs (4 atoms, 4,500 k-points, bands at 574 k-points, spin-polarised): 26 to 38 s each on 16 vCPUs (Intel Xeon).", "r²SCAN single point with density of states (4 atoms, 3,430 k-points, spin-polarised): 28 s on 16 vCPUs (Intel Xeon).", "r²SCAN+SOC single point with density of states (4 atoms, 3,430 k-points): 60 s on 16 vCPUs (Intel Xeon).", "Together these used 2.5 vCPU-hours."]}}